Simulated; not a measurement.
{"fragment": "SiHCl3", "formula": "SiHCl3", "face": "ScSi(010)", "about": "Part of a network of reactions for the thermal atomic layer deposition of ScSi on itself. The slab was cut from the crystal at rev-vdW-DF2's lattice (a = 3.975, b = 9.870, c = 3.658 Å), and is 7.6 Å thick, with its lowest 50% of atoms held and Sc and Si outermost. In rev-vdW-DF2 it had the lowest surface energy of 26 endings of 9 low-index faces that aren't polar, each in its smallest cell, at chemical potentials midway between those of the film's equilibria with its two neighbouring solids. In rev-vdW-DF2's tests of this slab with Cl, CO and an adatom, a finer k-mesh than the energies' moved an energy of adsorption by up to 0.01 eV (0.6%), a wider cell (where the site was the same) by 0.007 eV (0.3%), and more held layers by 0.02 eV (1.1%), where the percentages are of those energies' mean size. Its low work function can bring the program's warning of density in the vacuum, but 7.5 Å more vacuum moved the energies of HN(CH₃)₂, CH₃ and Br by at most 0.001 eV (0.1% of their binding).", "method": "Plane-wave PAW DFT. rev-vdW-DF2 made the structures and vibrations, from starts that learned potentials proposed, and r²SCAN+rVV10, optB88-vdW and RPBE are single points on those structures. optB88-vdW is close kin to rev-vdW-DF2, so their agreement shows little, and RPBE has no dispersion, so it binds large fragments too weakly. A star marks what is adsorbed. Each fragment is alone in its cell on a clean face, where a film that grows is crowded and rough. Energies are electronic, with no zero-point energy unless they say so. The slab is Sc32Si32, with its lowest 32 atoms held, in a cell of 1.16 nm² by 25 Å, with a dipole correction. Its k-mesh is 2×2 shifted for structures and 3×3 for energies, which are extrapolated from a Gaussian smearing of 0.2 eV. Each energy had a search for lower electronic states. rev-vdW-DF2's also tested for a magnet, and the other methods have spin only where it found one. Free molecules and solids were relaxed in rev-vdW-DF2 too, in cells and meshes of their own, and each method has one cutoff for them and the slab. Atoms count as bonded within 1.22 times the sum of their covalent radii plus 0.1 Å, and hollows of different stacking aren't told apart. Wavenumbers are with the slab held still, so by the reduced mass the stretch of a bond to one of its atoms is too low, by up to about half where that atom is much the lighter.", "search": "The learned potential PET-MAD relaxed 112 starts, which were made by bringing the free molecule down onto the face, and as that could put its centre on the slab, 48 more that were docked. It then tried 64 changes to the lowest. Another learned potential relaxed 144 more starts. DFT relaxed 3 of the proposed structures.", "known_errors": ["Against 9 binding energies of H, O and small molecules on Ru, Rh and Ir, derived from measurements, the mean absolute error was 0.33 eV (29% of the mean size) in rev-vdW-DF2, 0.49 (43%) in r²SCAN+rVV10, 0.33 (29%) in optB88-vdW and 0.29 (25%) in RPBE. In rev-vdW-DF2, all of them were too strong. RPBE's error is mostly that of NH₃ and two alkanes, which it binds too weakly or not at all. In rev-vdW-DF2, 7 differences between them of over 0.2 eV (0.61 on average) were 25% off, and 100% had the right sign. So rev-vdW-DF2 missed our pass mark (0.2 eV and 25%, with differences under 50% off and 85% right in sign). Trends between faces are barely tested. No measured case had a halogen, a precursor or a large ligand, or was on Mo or a compound.", "A random 75 early fragments were searched again, about three times as hard and from another seed. In rev-vdW-DF2 that found a state over 0.1 eV lower (3% of a mean formation energy) in 6 of them, by at most 0.8 eV. The larger ones among them had had about 50 to 65 starts on PET-MAD, where later ones have 112."], "first_starts_that_became_something_else_on_PET-MAD": {"SiHCl* + 2 Cl*": 13, "SiH* + 3 Cl*": 12, "SiHCl2* + Cl*": 9}, "outcome": "No minimum was found in which it stays whole. In rev-vdW-DF2 the lowest of its starts relaxed to SiHCl2* + Cl*.", "run_times": ["a search for a fragment's poses with the learned potential PET-MAD (69 atoms): 738 s on 16 vCPUs (AMD EPYC).", "relaxations with a learned potential, and not DFT (69 atoms): 11 s on one shared H100.", "rev-vdW-DF2 relaxation of a slab, 4 runs (64 to 69 atoms): 66 to 391 s each on 16 vCPUs (AMD EPYC, Intel Xeon).", "rev-vdW-DF2 single point on a slab, with a search for lower electronic states, 2 runs (64 atoms): 26 to 242 s each on 16 vCPUs (AMD EPYC, Intel Xeon).", "r²SCAN+rVV10 single point on a slab, with a search for lower electronic states (64 atoms): 99 s on 16 vCPUs (AMD EPYC).", "optB88-vdW single point on a slab, with a search for lower electronic states (64 atoms): 34 s on 16 vCPUs (AMD EPYC).", "RPBE single point on a slab, with a search for lower electronic states (64 atoms): 48 s on 16 vCPUs (Intel Xeon)."]}